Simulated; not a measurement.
{"formula": "Ca2NiRhO6", "space_group": "C2/m", "property": "electric field gradients and quadrupole couplings", "method": {"name": "r²SCAN+U (U = 2.4 eV on Ni)", "program": "our DFT code", "known_error": "In our tests on 74 crystals, none a known magnet or with a U, 83 quadrupole couplings lay typically 10% from the measured ones, but small ones can be far off, and in four salts with nearly degenerate d orbitals Fe's Mössbauer splittings were mostly 1.6 to 3 times too large."}, "notes": ["The gradients are for atoms at rest. Vzz is the tensor's principal value of largest size. A coupling is the size of eQVzz/h, for the isotope's tabulated quadrupole moment Q (Stone, IAEA, INDC(NDS)-0833, 2021). A site's number counts its element's sites in the structure's order.", "The gradient at Ni is less sure than the known error says. In our repeats of gradients over 0.3 × 10²¹ V/m² that passed our other checks, our DFT code's and VASP's sizes differed by over a quarter at 17 of 48 sites of Ni and 12 of 44 of Ir, against 4% of all others.", "The remaining notes are on the crystal's structure and ground state.", "r²SCAN+U can choose the wrong magnetic order, or give one to a crystal that really has none."], "caution": "The crystal's structure or ground state is in some doubt; see the notes after the results.", "values": {"sites": {"Ca": {"Vzz_1e21_V_per_m2": -2.94, "asymmetry": 0.41, "isotope": "43Ca", "quadrupole_coupling_size_MHz": 2.9, "highest_NQR_line_MHz": 0.61}, "Ni": {"Vzz_1e21_V_per_m2": -0.2, "asymmetry": 0.35, "isotope": "61Ni", "quadrupole_coupling_size_MHz": 0.801, "highest_NQR_line_MHz": 0.409}, "Rh": {"Vzz_1e21_V_per_m2": -1.75, "asymmetry": 0.71}, "O1": {"Vzz_1e21_V_per_m2": 10.2, "asymmetry": 0.21, "Vzz_axis": "towards a neighbouring Rh", "isotope": "17O", "quadrupole_coupling_size_MHz": 6.3, "highest_NQR_line_MHz": 1.87}, "O2": {"Vzz_1e21_V_per_m2": 10.0, "asymmetry": 0.1, "Vzz_axis": "towards a neighbouring Rh", "isotope": "17O", "quadrupole_coupling_size_MHz": 6.2, "highest_NQR_line_MHz": 1.86}}}, "structure": {"cell": {"a": 9.334, "b": 5.391, "c": 5.475, "beta": 125.25}, "sites": [["Ca", "4i", 0.25, 0, 0.7354], ["Ni", "2a", 0, 0, 0], ["Rh", "2d", 0, 0.5, 0.5], ["O", "4i", 0.2575, 0, 0.1607], ["O", "8j", 0.0537, 0.2527, 0.3109]], "relaxed_in": "r²SCAN+U (U = 2.4 eV on Ni)", "starting_structure": "a calculated one from the Alexandria database"}, "ground_state": {"method": "r²SCAN+U", "program": "our DFT code", "energy_above_hull_meV_per_atom": 47, "magnetic_order": "antiferromagnetic"}, "notes_on_the_results": {"notes": ["By Löwdin's projections, O1's p orbital along the axis of Vzz holds 1.51 electrons, and the two across it 1.73 each on average; O2's p orbital along the axis of Vzz holds 1.51 electrons, and the two across it 1.73 each on average. These counts move charge from anions to cations, so they compare only between sites with like neighbours, and to about 0.03 electron. In our tests such counts followed large changes of a gradient, but not always those of about 10%.", "The gradients are those of the magnetic state, whose order, uneven filling of the orbitals or slight distortion can give a site a gradient or an asymmetry that the structure's symmetry forbids. Where it makes a site's atoms differ, the largest is given. Vzz runs from +8.7 to +10.2 at O1, from +9.5 to +10.0 at O2 and from −2.94 to −2.64 at Ca. An NQR line leaves out the hyperfine field of that order, which would split it.", "The remaining notes are on the crystal's structure and ground state.", "Another structure of this formula, one from Alexandria in space group P2_1/c, lies 24 meV per atom below the crystal.", "In its magnetic order, a distortion shifts atoms by up to 0.03 Å, which is averaged out in the structure that is given.", "The electrons with a U may settle in several states, and this is the lowest that a search found in this cell.", "The crystal has moments on Rh, which has no U, and in our tests on such compounds the gap in r²SCAN+U was typically a third of HSE06's.", "The ground state leaves out spin–orbit coupling, which is strong on Rh, and can change or remove the moments, and with them the order and any gap."]}, "run_times": {"this_property": ["Our DFT code, r²SCAN+U single point with electric field gradients (20 atoms, 196 k-points, spin-polarised): 35 s on 16 vCPUs (AMD EPYC).", "Our DFT code, r²SCAN+U single point (20 atoms, 196 k-points, spin-polarised): 50 s on 16 vCPUs (AMD EPYC).", "Together these used 23 vCPU-minutes."]}}